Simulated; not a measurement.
{"material": "amorphous Sb₁₁Ge₁₀Se₇₉", "nominal_atomic_percent": {"Ge": 10.0, "Sb": 11.0, "Se": 79.0}, "how_its_cells_were_made": "A learned potential (a NEP) cooled 6 melts of about 100 atoms (starting temperature 1200 K) at 0.7 K/ps, under 0.3 GPa, and another, PET-MAD, annealed them. VASP, in r²SCAN+rVV10 without spin, then relaxed each glass's atoms and volume at 0 K. The melts were cooled under a load, which was chosen to bring six trial glasses near their measured densities. So fast a quench leaves more disorder than a real glass has, and the composition may really crystallise or unmix.", "cell": "Number 2 of 6. One cell's values scatter about the glass's.", "atoms_in_the_cell": {"Ge": 10, "Sb": 12, "Se": 80}, "structure": {"method": "A learned potential's quench, last relaxed in r²SCAN+rVV10 by our DFT code.", "cubic_cell_side_angstrom": 14.657, "positions_angstrom": {"Ge": [[2.37, 3.07, 12.68], [8.98, 9.2, 3.91], [13.06, 13.68, 10.29], [5.41, 6.25, 9.17], [6.78, 14.05, 0.91], [10.56, 3.82, 3.32], [6.89, 8.14, 11.68], [9.73, 11.95, 6.27], [11.19, 6.82, 5.44], [5.68, 10.81, 13.86]], "Sb": [[12.68, 13.85, 6.39], [10.87, 5.76, 14.57], [5.05, 9.88, 8.68], [2.18, 11.61, 10.55], [11.56, 9.28, 8.36], [0.61, 12.67, 2.97], [6.88, 4.73, 2.08], [1.13, 1.28, 5.17], [4.06, 13.24, 7.34], [1.06, 1.43, 9.55], [12.48, 3.18, 11.3], [2.53, 10.87, 0.38]], "Se": [[12.28, 3.46, 1.82], [9.02, 0.02, 0.25], [10.43, 11.28, 0.09], [5.41, 9.03, 3.58], [5.92, 2.53, 13.57], [12.27, 13.02, 3.73], [14.35, 4.53, 3.88], [13.54, 0.08, 12.37], [8.56, 11.34, 8.29], [10.79, 2.4, 13.1], [3.91, 12.27, 13.25], [7.19, 10.46, 12.05], [0.95, 4.14, 5.75], [5.24, 0.26, 13.92], [4.69, 7.42, 11.14], [1.15, 13.22, 5.42], [0.49, 9.31, 2.49], [11.8, 10.75, 6.21], [12.89, 5.53, 12.48], [6.16, 14.41, 3.23], [4.03, 3.67, 14.34], [9.26, 5.73, 2.52], [4.32, 12.95, 9.95], [6.58, 4.39, 4.59], [5.3, 7.69, 7.31], [4.05, 7.3, 2.75], [10.75, 3.9, 9.43], [10.06, 14.27, 6.3], [0.48, 4.79, 0.22], [7.37, 6.91, 13.65], [12.33, 0.71, 8.92], [6.84, 11.68, 1.06], [12.04, 7.32, 3.25], [0.55, 13.31, 9.18], [9.07, 7.82, 5.86], [7.35, 8.55, 2.31], [6.43, 14.34, 7.08], [0.16, 0.54, 2.24], [1.53, 4.53, 2.29], [4.22, 4.21, 8.81], [0.1, 7.72, 9.85], [8.41, 11.45, 4.35], [0.42, 2.57, 13.95], [11.08, 9.42, 2.83], [9.52, 12.86, 9.76], [9.14, 1.94, 3.61], [13.12, 8.45, 14.08], [0.42, 7.91, 0.52], [2.24, 8.09, 5.69], [3.34, 6.23, 4.71], [4.62, 1.51, 2.79], [8.08, 2.45, 1.59], [11.25, 4.46, 5.55], [3.06, 1.31, 11.27], [4.62, 3.01, 4.55], [7.64, 5.5, 9.61], [9.5, 1.87, 9.44], [1.91, 5.19, 11.61], [12.47, 0.45, 2.67], [4.38, 9.0, 14.61], [13.7, 9.84, 9.8], [12.6, 11.93, 0.56], [0.19, 8.15, 4.55], [8.38, 7.74, 9.89], [12.76, 7.28, 7.15], [7.17, 2.27, 9.67], [13.9, 11.03, 13.44], [9.31, 4.24, 13.14], [13.3, 1.65, 5.75], [6.43, 2.0, 7.45], [9.54, 12.99, 13.39], [1.96, 4.72, 9.33], [9.47, 7.93, 14.05], [2.6, 1.43, 7.51], [11.51, 11.83, 10.61], [5.42, 11.17, 6.47], [12.84, 6.4, 10.22], [3.16, 12.5, 2.29], [0.47, 13.24, 13.2], [2.42, 9.93, 8.58]]}}, "density": {"method": "The volume that VASP's r²SCAN+rVV10 gave after the learned potential's quench.", "known_error": "It was about 4% under the measured density in 32 chalcogenide glasses and films.", "g_per_cm3": 4.48}, "thermal_conductivity": {"method": "Calculated by the harmonic theory of Allen and Feldman, in r²SCAN+rVV10 without spin, by our plane-wave PAW DFT code. That relaxed the cell's atoms again at its volume, to 0.003 eV/Å, and found its force constants by perturbation theory, at 300 eV and Γ. They were interpolated to 4×4×4 wavevectors. The long-ranged forces of the Born charges are left out in this cell, where the filled and empty levels at that k-point, which may be a defect's, lie within 0.5 eV, and the levels there are smeared by 0.05 eV. A mode's diffusivity sums its couplings to the others by the heat flux, and we gave that sum's delta function a Gaussian's standard deviation of 0.34 meV, which is four spacings of the lower half of the modes. The modes have Bose–Einstein statistics, and the structure is frozen at every temperature. Anharmonicity, the long free paths of sound waves, any electrons' heat and a film's interfaces are left out.", "known_error": "It usually reads low, and it failed its check on changes. For about 35 chalcogenide glasses and films at room temperature, it gave a median of about 0.75 of the measured value, and 0.6 to 1.15 for eight in ten. Most bulk selenides read about 0.7, as did Ge₂Sb₂Te₅, the best-measured film, while one laboratory's films and two Te-rich glasses mostly read high. It followed the changes among bulk Ge–Ga–Se glasses, but among like tellurides it did worse than assuming none. Other temperatures are unchecked, and many such glasses soften or crystallise below 600 K.", "cautions": ["Some of these results are doubtful; see the notes after them."], "at_300_k_w_per_m_k": 0.139, "along_x_y_and_z_at_300_k_w_per_m_k": [0.13, 0.159, 0.128], "by_temperature_w_per_m_k": {"100 K": 0.129, "150 K": 0.135, "200 K": 0.137, "250 K": 0.138, "300 K": 0.139, "400 K": 0.14, "500 K": 0.14, "600 K": 0.14}, "notes_on_the_results": {"cautions": ["In this cell, some interpolated modes away from Γ are imaginary, and are left out.", "It had an imaginary mode of 4.3 cm⁻¹ at Γ, and was pushed along that and relaxed again."]}}, "run_times": ["r²SCAN+rVV10 relaxation, perturbation theory and Allen–Feldman sums in our DFT code (102 atoms): 2,230 s on 16 vCPUs (AMD EPYC)."]}